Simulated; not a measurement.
{"formula": "Mn2AlO6", "space_group": "P-31m", "property": "plasma frequency and Fermi velocity", "method": {"name": "r²SCAN+U (U = 1.7 eV on Mn)", "program": "The DFT code and BoltzTraP2 26.3.1", "known_error": "In our tests on 28 metals, its plasma frequencies missed the measured ones by 13% in the median and were mostly too high, most of all in the magnets Fe and FeSn, at 1.7 and 2.6 times the measured."}, "notes": ["BoltzTraP2 interpolated the bands from 328 irreducible k-points. The sums over the Fermi surface are at 300 K, without spin–orbit coupling. The plasma frequency is Drude's, unscreened. All electrons are taken to have one mean free path λ, which isn't calculated. Correlations that make electrons heavier are left out.", "These figures depend on the U, and this method can leave a real Mott insulator metallic.", "These are the figures of the magnetic order that is given, and can change much with that order.", "The remaining notes are on the crystal's structure and ground state.", "r²SCAN+U can choose the wrong magnetic order, or give one to a crystal that really has none."], "caution": "The crystal's structure or ground state is in some doubt; see the notes after the results.", "values": {"plasma_frequency_eV": 1.26, "rms_fermi_velocity_1e5_m_per_s": 0.88, "resistivity_times_mean_free_path_1e-16_ohm_m2": 28.8, "lowest_plasma_frequency_eV": 1.1, "highest_plasma_frequency_eV": 1.54, "resistivity_times_mean_free_path_along_best_axis_1e-16_ohm_m2": 20.0, "resistivity_times_mean_free_path_along_worst_axis_1e-16_ohm_m2": 37.1, "spin_polarisation_of_current_percent": 100}, "structure": {"cell": {"a": 4.767, "c": 4.139}, "sites": [["Mn", "2c", "1/3", "2/3", 0], ["Al", "1b", 0, 0, 0.5], ["O", "6k", 0.3383, 0, 0.2451]], "relaxed_in": "r²SCAN+U (U = 1.7 eV on Mn)", "starting_structure": "a calculated one from the Alexandria database"}, "ground_state": {"method": "r²SCAN+U", "program": "dft", "energy_above_hull_meV_per_atom": 111, "magnetic_order": "ferromagnetic"}, "notes_on_the_results": {"notes": ["The plasma frequency is 1.10 eV in the ab plane and 1.54 along c, with a root mean square of 1.26.", "The resistivity times λ is 37.1 × 10⁻¹⁶ Ω m² in the ab plane and 20.0 along c, with a harmonic mean of 28.8.", "The mean plasma frequency is 1.26 eV for the majority spin and 0.00 eV for the minority spin, which add in squares. In these sums the two spins have 0.70 and 0.00 states per eV and atom. With one relaxation time, the current's spin polarisation is 100%, in favour of the majority spin.", "The remaining notes are on the crystal's structure and ground state.", "The Mn ions lie on a symmetry axis and, by a rough count from the net moment, may have their d level partly filled. Uniform strains that split it led to no clearly lower state, but no run started from a Jahn–Teller distortion that alternates from ion to ion. So r²SCAN+U could have missed a gap that needs such a distortion, or an order of the orbitals or charges.", "The crystal comes out as a metal with its U, which suits insulators: a U favours moments, and an order of charges or orbitals that would open a gap can be missed."]}, "run_times": {"this_property": ["r²SCAN+U single point with band energies, 3 runs (9 atoms, 1,200 k-points, spin-polarised): from 9 s (bands at 328 k-points) to 15 s (bands at 320 k-points) on 16 vCPUs (AMD EPYC), summing to 34 s.", "BoltzTraP2, band interpolation and Boltzmann transport, 2 runs (9 atoms, 4 bands): 4 s (124 irreducible k-points) and 4 s (328 irreducible k-points) on 4 vCPUs (AMD EPYC).", "Together these used 9.6 vCPU-minutes."]}}